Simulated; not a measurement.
{"formula": "CsAcF4", "space_group": "P4/mmm", "property": "band gap under pressure", "method": {"name": "r²SCAN, from cells of slightly less and more volume with the shape and atoms relaxed, at 0 K", "program": "dft", "known_error": "In our tests of r²SCAN on nine mostly stiff crystals without moments, the gap's dE/d ln V was on average 1.0 eV from the measured one and its dE/dP 7 meV per GPa, though a soft crystal's error per GPa can be many times that."}, "notes": ["The slopes leave out spin–orbit coupling, which can change them.", "The remaining notes are on the crystal's structure and ground state.", "The gap of a halide in r²SCAN is typically 25 to 35% too narrow, by our tests."], "caution": "The crystal's structure or ground state is in some doubt; see the notes after the results.", "values": {"gap_slope_with_pressure_meV_per_GPa": 110, "gap_slope_with_log_volume_eV": -5.53, "least_direct_gap_slope_with_log_volume_eV": -4.57, "hydrostatic_bulk_modulus_GPa": 50.3}, "structure": {"cell": {"a": 4.254, "c": 6.999}, "sites": [["Cs", "1a", 0, 0, 0], ["Ac", "1d", 0.5, 0.5, 0.5], ["F", "4i", 0, 0.5, 0.3042]], "relaxed_in": "r²SCAN", "starting_structure": "a calculated one from the Open Quantum Materials Database"}, "ground_state": {"method": "r²SCAN", "program": "dft", "energy_above_hull_meV_per_atom": 25, "band_gap_eV": 6.73, "band_gap_with_spin_orbit_eV": 6.73, "magnetic_order": "none"}, "notes_on_the_results": {"notes": ["With 2% less and more volume (steps of 0.02 in ln V), and the shape and atoms relaxed, the pressure changes by +1.06 and −0.95 GPa, which is a bulk modulus of 50.3 GPa. Each 1% of volume changes a by 0.28% and c by 0.43%.", "The r²SCAN gap changes by +110 meV when squeezed and by −111 meV when stretched, so dE/d ln V is −5.53 eV and dE/dP is 109.8 meV per GPa.", "The least direct gap changes by +90 meV when squeezed and by −93 meV when stretched, so its dE/d ln V is −4.57 eV and its dE/dP is 90.9 meV per GPa.", "The remaining notes are on the crystal's structure and ground state.", "The crystal lies 25 meV per atom above another structure of this formula, one built by analogy with a form of KLaF₄, in space group Pnma."]}, "run_times": {"this_property": ["r²SCAN relaxation in a fixed cell, 5 runs (6 atoms, 294 k-points): from 10 s (1 step) to 39 s (4 steps) on 4 vCPUs (Intel Xeon), summing to 2.0 min.", "r²SCAN single point with band energies, 3 runs (6 atoms): from 5 s (64 k-points, bands at 25 k-points) to 6 s (64 k-points, bands at 43 k-points) on 4 vCPUs (Intel Xeon), summing to 17 s.", "Together these used 9.1 vCPU-minutes."]}}